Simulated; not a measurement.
{"formula": "WCo", "space_group": "P6_3/mmc", "property": "altermagnetism and spin splitting", "method": {"name": "r²SCAN", "program": "dft", "known_error": "Its classing of a given order agreed with a second analysis for all 137 antiferromagnets in our tests, so it is as sure as the calculated order and structure."}, "notes": ["The values leave out spin–orbit coupling.", "The remaining notes are on the crystal's structure and ground state.", "r²SCAN puts the magnetic metals Cr, Fe and Co too low in energy beside many of their compounds, so one that has been made can seem unstable, most of all where that element is among its competing phases."], "caution": "Some of these results are doubtful; see the notes after them.", "structure": {"cell": {"a": 4.819, "c": 7.713}, "sites": [["W", "2a", 0, 0, 0], ["W", "4f", "1/3", "2/3", 0.0741], ["Co", "6h", 0.8249, 0.6498, 0.25]], "relaxed_in": "r²SCAN", "starting_structure": "a calculated one from the Open Quantum Materials Database"}, "values": {"is_altermagnet": false, "largest_spin_moment_within_a_sphere_μB": 0.73, "best_other_order_less_best_altermagnet_meV_per_magnetic_atom": -1.6}, "ground_state": {"method": "r²SCAN", "program": "dft", "energy_above_hull_meV_per_atom": 137, "magnetic_order": "antiferromagnetic", "kind_of_order_is_decided_in_this_method": false}, "notes_on_the_results": {"notes": ["In the calculated order, spins are parallel out to 2.53 Å, and opposed in all of the Co–Co pairs at 4.12 Å and in none at 4.18 Å. The real crystal's pattern can be another.", "It isn't an altermagnet, since an inversion takes one spin's atoms to the other's, which makes the two spins' bands the same at every k-point. Of the orders that were searched, the best altermagnet lies within 4 meV per Co of it, which is too close to rank. That compares the best order of each sort on the structure and k-points of the search's rougher runs, and so leaves out what each gains by relaxing.", "The remaining notes are on the crystal's structure and ground state.", "Another structure of this formula, one built by analogy with a form of MoCo, in space group R-3m, lies 40 meV per atom below the crystal.", "The magnetic order is undecided, since the lowest states are too close to rank with confidence. DFT often gives a metal weak moments that the real one lacks, so this one's may not be real."]}}